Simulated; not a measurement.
{"formula": "GdICl2", "space_group": "C2/m", "property": "altermagnetism and spin splitting", "method": {"name": "r²SCAN+rVV10", "program": "dft", "known_error": "Its classing of a given order agreed with a second analysis for all 137 antiferromagnets in our tests, so it is as sure as the calculated order and structure."}, "notes": ["The values leave out spin–orbit coupling.", "The remaining notes are on the crystal's structure and ground state.", "The gap of a halide in r²SCAN+rVV10 is typically 25 to 35% too narrow, by our tests.", "With spin–orbit coupling a gap in r²SCAN+rVV10 is usually too narrow, so it needn't be nearer the real one than the gap without.", "r²SCAN+rVV10 can choose the wrong magnetic order, or give one to a crystal that really has none."], "structure": {"cell": {"a": 6.818, "b": 13.077, "c": 6.456, "beta": 101.95}, "sites": [["Gd", "4g", 0, 0.168, 0], ["I", "4i", 0.2255, 0, 0.2804], ["Cl", "8j", 0.2755, 0.1896, 0.7638]], "relaxed_in": "r²SCAN+rVV10", "starting_structure": "a calculated one from the Open Quantum Materials Database"}, "values": {"is_altermagnet": false, "largest_spin_moment_within_a_sphere_μB": 6.95}, "ground_state": {"method": "r²SCAN+rVV10", "program": "dft", "energy_above_hull_meV_per_atom": 46, "magnetic_order": "antiferromagnetic"}, "notes_on_the_results": {"notes": ["In the calculated order, spins are opposed in all of the Gd–Gd pairs at 4.03 Å and in all at 4.39 Å. The real crystal's pattern can be another.", "It isn't an altermagnet, since an inversion takes one spin's atoms to the other's, which makes the two spins' bands the same at every k-point. None of the orders that were searched is one."]}}